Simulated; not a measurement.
{"formula": "V12Ge3P", "space_group": "Pmmm", "property": "plasma frequency and Fermi velocity", "method": {"name": "r²SCAN", "program": "The DFT code and BoltzTraP2 26.3.1", "known_error": "In our tests on 28 metals, its plasma frequencies missed the measured ones by 13% in the median and were mostly too high, most of all in the magnets Fe and FeSn, at 1.7 and 2.6 times the measured."}, "notes": ["BoltzTraP2 interpolated the bands from 8400 irreducible k-points. The sums over the Fermi surface are at 300 K, without spin–orbit coupling. The plasma frequency is Drude's, unscreened. All electrons are taken to have one mean free path λ, which isn't calculated. Correlations that make electrons heavier are left out.", "These are the figures of the magnetic order that is given, and can change much with that order."], "caution": "The crystal's structure or ground state is in some doubt; see the notes after the results.", "structure": {"cell": {"a": 4.697, "b": 4.697, "c": 9.427}, "sites": [["V", "2i", 0.2485, 0, 0], ["V", "2j", 0.2564, 0, 0.5], ["V", "2r", 0, 0.5, 0.1249], ["V", "2r", 0, 0.5, 0.3791], ["V", "4v", 0.5, 0.2555, 0.2564], ["Ge", "1f", 0.5, 0.5, 0], ["Ge", "2q", 0, 0, 0.2506], ["P", "1h", 0.5, 0.5, 0.5]], "relaxed_in": "r²SCAN", "starting_structure": "a calculated one, made by putting other elements into a structure from the Materials Project or the Crystallography Open Database and relaxing it with the learned potential PET-OMat"}, "values": {"plasma_frequency_eV": 2.89, "rms_fermi_velocity_1e5_m_per_s": 1.81, "resistivity_times_mean_free_path_1e-16_ohm_m2": 12.4, "lowest_plasma_frequency_eV": 2.85, "highest_plasma_frequency_eV": 2.92, "resistivity_times_mean_free_path_along_best_axis_1e-16_ohm_m2": 11.9, "resistivity_times_mean_free_path_along_worst_axis_1e-16_ohm_m2": 12.7, "spin_polarisation_of_current_percent": -1}, "ground_state": {"method": "r²SCAN", "program": "dft", "energy_above_hull_meV_per_atom": 8, "magnetic_order": "ferromagnetic", "kind_of_order_is_decided_in_this_method": false}, "notes_on_the_results": {"notes": ["The plasma frequency is 2.92 eV along a, 2.89 along c and 2.85 along b, with a root mean square of 2.89.", "The resistivity times λ is 11.9 × 10⁻¹⁶ Ω m² along a, 12.6 along b and 12.7 along c, with a harmonic mean of 12.4.", "The mean plasma frequency is 2.03 eV for the majority spin and 2.05 eV for the minority spin, which add in squares. In these sums the two spins have 0.53 and 0.74 states per eV and atom, with root-mean-square velocities of 1.97 and 1.69 × 10⁵ m/s. With one relaxation time, the current's spin polarisation is 1%, in favour of the minority spin.", "The remaining notes are on the crystal's structure and ground state.", "The magnetic order is undecided, since the lowest states are too close to rank with confidence. DFT often gives a metal weak moments that the real one lacks, so this one's may not be real."]}, "run_times": {"this_property": ["r²SCAN single point with band energies, 35 runs (16 atoms, 448 k-points, spin-polarised): from 31 s (bands at 183 k-points) to 2.5 min (bands at 320 k-points) on 16 vCPUs, summing to 50 min.", "BoltzTraP2, band interpolation and Boltzmann transport, 5 runs (16 atoms): from 7 s (35 bands, 80 irreducible k-points) to 92 s (36 bands, 3,150 irreducible k-points) on 4 vCPUs (Intel Xeon), summing to 2.3 min.", "BoltzTraP2, band interpolation and Boltzmann transport (16 atoms, 36 bands, 8,400 irreducible k-points): 4.4 min on 32 vCPUs (Intel Xeon).", "Together these used 16 vCPU-hours."]}}